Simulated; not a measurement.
{"material": "A free film of polar orthorhombic (Pca2₁) HfO2 with (011) faces, 8 layers of cations thick, at its crystal's own lattice, with 2 × (H2O taken up) on each face of the cell, with 1 × (H⁺ taken off on the polarisation's positive face and H⁺ added on its negative one) in the cell", "series": ["A free film of polar orthorhombic (Pca2₁) HfO2 with (011) faces, 8 layers of cations thick, at its crystal's own lattice, with n × (H2O taken up) on each face of the cell, with 1 × (H⁺ taken off on the polarisation's positive face and H⁺ added on its negative one) in the cell. What changes is the number n.", "A free film of polar orthorhombic (Pca2₁) HfO2 with (011) faces, 8 layers of cations thick, at its crystal's own lattice, with 2 × (H2O taken up) on each face of the cell. What changes is what cancels the polarisation's bound charge.", "A free film of a compound in the phase polar orthorhombic (Pca2₁) with (011) faces, 8 layers of cations thick, at its crystal's own lattice, with 2 × (H2O taken up) on each face of the cell, with 1 × (H⁺ taken off on the polarisation's positive face and H⁺ added on its negative one) in the cell. What changes is the compound."], "method": "Plane-wave PAW DFT in VASP 6.6.1, with static nuclei and a 600 eV cutoff, on a neutral periodic film of Hf16O36H8 with 14 Å of vacuum and a dipole correction. It was cut from the crystal's r²SCAN+rVV10 structure (indexed on a cell of 5.225, 5.015 and 5.038 Å at 90.0°, 90.0° and 90.0°), with a face of 5.225 × 7.108 Å at 90.0°. Energies are on a 2×1 k-mesh that is shifted off Γ. Levels are on a 2×2 one with Γ, which can miss a band's edge, and so are HSE06's energies, as differences from r²SCAN+rVV10's. One-shot HSE06 is HSE06's energy and levels on r²SCAN+rVV10's orbitals, without self-consistency. There is no vibrational energy, substrate or electrode. The learned potential PET-MAD, with an electrostatic term of ours, relaxed 1086 arrangements of a face on 1 cut of the crystal, with the inside held, and then 48 whole films. With its steps, r²SCAN+rVV10 relaxed 3 structures, and this is the lowest that keeps the phase. The others ended +0.03 and +0.03 eV from it. No larger cell was searched, and no other phase unless the film fell into it. Every atom was free, with no symmetry. The other functionals' values are single points on that structure and on its crystal's. By our own marks, a film keeps its phase if at most a twentieth of its middle layers' bonds break, as few are new, and as vectors they lie within 0.35 Å of the crystal's on average. A bond that moves by over 1.2 Å counts as broken.", "known_errors": ["We have no measured energy for this sort of ending.", "The crystals' ionisation energies in HSE06, one-shot or self-consistent, against 9 from photoemission on oxides and GaN: 7% off on average (our mark is 10%), and 3 are too large in size; the changes between them are 71% off (mark 50%), and 24 of 27 go the right way. This missed our marks.", "A search with twice the effort, from another seed, found a lower form, by over 0.02 J/m², in 3 of 34 films with an ending or moved ions that keep their phase. The largest gain was 0.09 J/m², or 8% of their mean surface energy.", "The records give the forms so found, but a film with no such start may have missed as much.", "With hydrogen on the faces, the levels depend on which of several nearly tied arrangements is lowest. In 33 of our first 94 watered films with several forms, those within 0.1 eV of each other differed by over 0.5 eV in the vacuum's step, and by up to 1.9 eV, or 30% of an ionisation energy.", "In PBEsol, Quantum ESPRESSO's energies for each area differ from VASP's by 1.1% on average, in 82 of our bare films.", "On average over the 348 of our bare HfO2 films that had both, one-shot HSE06 differs from self-consistent HSE06 by 0.3% in the energy for each area, +0.05 eV (+0.6%) in the ionisation energy and +0.13 eV (+2.5%) in the gap.", "Another code, our DFT code, with its own PAW files, puts the polar, antipolar and tetragonal crystals' r²SCAN+rVV10 energies over the monoclinic's within 2.1 meV per cation of VASP's, and within 3.5%."], "doubts": ["Some of these results are doubtful; see the notes after them."], "thickness_at_the_crystal's_density_nm": 1.42, "r²SCAN+rVV10_phase": "Of the 81 bonds that its middle has as cut, it has broken 0, and it has made 0 new. As vectors they lie 0.06 Å from the crystal's. The coordination there is 6.8. So it keeps its phase.", "energies": {"about": "The film's energy over that of its crystal and the gases, for the area of its two faces, so it's their mean. The cell takes up 4 H2O, as free molecules at 0 K.", "surface_energy_J_per_m2": {"r²SCAN+rVV10": 0.427, "r²SCAN": 0.282, "PBEsol": 0.229, "LDA": 0.163, "one-shot HSE06": 0.274, "spread_as_percent_of_the_main_value": 62}, "the_compound's_usual_phase": "monoclinic (P2₁/c)", "the_film's_energy_over_that_phase's_crystal_and_the_gases_meV_per_cation": {"r²SCAN+rVV10": 168.5, "r²SCAN": 143.4, "PBEsol": 126.4, "LDA": 95.8, "one-shot HSE06": 151.4}, "its_own_crystal's_part_of_that_meV_per_cation": {"r²SCAN+rVV10": 44.8, "r²SCAN": 61.7, "PBEsol": 60.0, "LDA": 48.6, "one-shot HSE06": 71.9}, "coverage": "5.39 × (H2O taken up) per nm²", "energy_of_the_change_from_the_bare_film_eV": {"for": "the whole cell", "r²SCAN+rVV10": -8.016, "r²SCAN": -7.446, "PBEsol": -7.065, "LDA": -8.423, "one-shot HSE06": -6.751, "methods_agree_on_the_sign": "yes"}}, "r²SCAN+rVV10_stress": {"about": "The film's stress beyond its crystal's, as the mean of its two faces. It's positive where a face would shrink, and x is along the cell's first axis.", "surface_stress_N_per_m": {"xx": -0.83, "yy": 1.63, "xy": 0.13}}, "r²SCAN+rVV10_polarisation": {"the_crystal's_bound_charge_by_formal_charges": "0.91 e on each face of the cell (39 μC/cm²), positive on the bottom", "opposite_charge_of_the_moved_ions_e": 1, "cations'_mean_shift_against_the_anions_along_x_y_and_the_normal_A": {"in_the_crystal": [0.0, 0.204, -0.203], "in_the_film's_middle": [-0.001, 0.205, -0.217]}, "about_that_shift": "The film's is the crystal's, plus the mean change in each middle cation's offset from the centre of the 8 anions that are its nearest in the unstrained crystal.", "that_shift_in_the_middle_along_the_crystal's_as_percent_of_it": 104}, "levels_eV": {"the_top's_vacuum_over_the_bottom's": {"r²SCAN+rVV10": -1.37, "r²SCAN": -1.38, "PBEsol": -1.25, "LDA": -1.2}, "about_the_edges": "Against the vacuum beside each face. The film's own edges are its last filled and first empty levels, wherever in the film they lie. The crystal's edges are those of the bulk, placed by the mean potential at the middle layers' cations, so they leave out surface states and confinement.", "the_film's_own_edges": {"r²SCAN+rVV10": {"top": {"ionisation_energy": 5.81, "electron_affinity": 1.11}, "bottom": {"ionisation_energy": 7.19, "electron_affinity": 2.48}, "gap": 4.7}, "one-shot HSE06": {"top": {"ionisation_energy": 6.6, "electron_affinity": 0.77}, "bottom": {"ionisation_energy": 7.98, "electron_affinity": 2.15}, "gap": 5.83}}, "the_crystal's_edges": {"r²SCAN+rVV10": {"top": {"ionisation_energy": 6.07, "electron_affinity": 1.06}, "bottom": {"ionisation_energy": 7.45, "electron_affinity": 2.44}, "gap": 5.01}, "one-shot HSE06": {"top": {"ionisation_energy": 6.83, "electron_affinity": 0.55}, "bottom": {"ionisation_energy": 8.2, "electron_affinity": 1.93}, "gap": 6.27}}, "change_in_the_crystal's_ionisation_energy_from_the_bare_film_as_the_faces'_mean": {"r²SCAN+rVV10": 0.41, "one-shot HSE06": 0.4, "methods_agree_on_the_sign": "yes"}}, "r²SCAN+rVV10_structure": {"about": "Coordinations are Hoppe's effective ones, with their weighted bond lengths. An anion's charge is Bader's, with its hydrogens'. A face's anions are those down to 1.2 Å under its outer layer of cations.", "space_group_within_0.05_A": "P1", "its_cut_leaves_two_like_faces": false, "the_crystal": {"coordination": 6.8, "bond_A": 2.131, "bader_charge_e": 2.66, "anions": ["4 O on 3 cations at 2.10 Å, -1.32 e", "4 O on 4 cations at 2.17 Å, -1.34 e"]}, "layers_of_cations_from_the_top": {"coordination": [6.2, 6.7, 6.8, 6.8, 6.8, 6.8, 6.9, 5.6], "bond_A": [2.105, 2.126, 2.133, 2.13, 2.131, 2.131, 2.134, 2.072], "bader_charge_e": [2.64, 2.66, 2.66, 2.66, 2.66, 2.66, 2.66, 2.63]}, "spacings_between_them_A": [1.697, 1.795, 1.772, 1.784, 1.763, 1.828, 1.682], "their_changes_from_the_crystal's_percent": [-4.5, 1.0, -0.3, 0.4, -0.8, 2.8, -5.3], "each_face's_anions_and_any_foreign_ones_inside": {"top": ["3 O on 3 cations at 2.08 Å, -1.29 e", "1 OH on 1 cation at 2.07 Å, -0.69 e", "2 OH on 2 cations at 2.23 Å, -0.72 e", "1 OH2 on 1 cation at 2.29 Å, +0.03 e"], "bottom": ["3 O on 3 cations at 2.10 Å, -1.30 e", "2 OH on 1 cation at 1.95 Å, -0.64 e", "1 OH on 2 cations at 2.16 Å, -0.69 e"]}, "cell_A": [[5.225, 0.0, 0.0], [0.0, 7.108, 0.0], [0.0, 0.0, 31.7]], "fractional_positions": {"H": "0.5332 0.1739 0.7794; 0.8052 0.6594 0.7664; 0.6213 0.4869 0.7650; 0.8192 0.9892 0.7268; 0.1834 0.9349 0.7195; 0.5334 0.6322 0.2850; 0.0412 0.7980 0.2415; 0.0144 0.4575 0.2206", "O": "0.6268 0.6285 0.7627; 0.6100 0.2532 0.7583; 0.3688 0.9574 0.7200; 0.8622 0.8937 0.7061; 0.2654 0.4961 0.7037; 0.7374 0.4525 0.6897; 0.1268 0.2081 0.6632; 0.2293 0.7548 0.6486; 0.6288 0.1341 0.6461; 0.7359 0.7211 0.6386; 0.3673 0.4654 0.6080; 0.8671 0.3922 0.5918; 0.2603 0.0053 0.5910; 0.7601 0.9643 0.5806; 0.1285 0.7163 0.5515; 0.6287 0.6424 0.5353; 0.2345 0.2578 0.5351; 0.7344 0.2178 0.5256; 0.3700 0.9665 0.4959; 0.2632 0.5095 0.4791; 0.8679 0.8939 0.4786; 0.7611 0.4687 0.4700; 0.1237 0.2168 0.4408; 0.2335 0.7628 0.4226; 0.6236 0.1424 0.4223; 0.7331 0.7202 0.4136; 0.3596 0.4695 0.3825; 0.8616 0.3950 0.3694; 0.2526 0.0167 0.3666; 0.7468 0.9657 0.3556; 0.1401 0.7244 0.3258; 0.6291 0.6250 0.3110; 0.2508 0.2592 0.3089; 0.7559 0.2293 0.3012; 0.0345 0.9269 0.2516; 0.0208 0.5328 0.2457", "Hf": "0.4618 0.2465 0.6979; 0.5269 0.7029 0.6944; 0.0261 0.4890 0.6472; 0.9632 0.9762 0.6381; 0.4619 0.7421 0.5881; 0.5308 0.2286 0.5839; 0.0316 0.9967 0.5315; 0.9652 0.4773 0.5287; 0.4656 0.2457 0.4755; 0.5314 0.7293 0.4721; 0.0304 0.4983 0.4209; 0.9571 0.9839 0.4155; 0.4531 0.7519 0.3651; 0.5326 0.2358 0.3560; 0.0229 0.0198 0.3087; 0.9886 0.4715 0.3063"}}, "notes_on_the_results": {"doubts": ["The bare film that its change counts from is only metastable, 0.36 J/m² over one that has left the phase, in r²SCAN+rVV10."]}, "run_times": ["a crystal's r²SCAN+rVV10 relaxation in VASP, with steps from PET-MAD (12 atoms): 430 s on 8 vCPUs (AMD EPYC).", "a search of the faces with the learned potential PET-MAD, 5 runs (48 to 60 atoms): 299 to 830 s each on 16 vCPUs (AMD EPYC, Intel Xeon).", "a film's r²SCAN+rVV10 relaxation in VASP, with steps from PET-MAD, 10 runs (48 to 60 atoms): 520 to 2,194 s each on 16 vCPUs (AMD EPYC, Intel Xeon).", "relaxations with the learned potential PET-MAD, 2 runs (48 to 60 atoms): 36 to 75 s each on 8 vCPUs (AMD EPYC, Intel Xeon).", "a film's single points in VASP, in r²SCAN+rVV10, r²SCAN, PBEsol and the LDA, with Bader's charges by critic2, 2 runs (48 to 60 atoms): 600 to 769 s each on 16 vCPUs (AMD EPYC, Intel Xeon).", "a film's one-shot HSE06 single point in VASP, after one in r²SCAN+rVV10, 2 runs (48 to 60 atoms): 608 to 904 s each on 16 vCPUs (AMD EPYC, Intel Xeon).", "a crystal's single points in VASP, in r²SCAN+rVV10, r²SCAN, PBEsol and the LDA, with Bader's charges by critic2, 2 runs (12 atoms): 138 to 257 s each on 8 vCPUs (AMD EPYC, Intel Xeon).", "a crystal's one-shot HSE06 single point in VASP, after one in r²SCAN+rVV10, 3 runs (12 atoms): 124 to 135 s each on 8 vCPUs (AMD EPYC, Intel Xeon).", "a crystal's r²SCAN+rVV10 relaxation in VASP, with steps from PET-MAD (12 atoms): 473 s on 16 vCPUs (AMD EPYC).", "a crystal's single points in VASP, in r²SCAN+rVV10, r²SCAN, PBEsol and the LDA, with Bader's charges by critic2 (12 atoms): 176 s on 16 vCPUs (AMD EPYC).", "a film's HSE06 single point in VASP, after one in r²SCAN+rVV10 (48 atoms): 4,595 s on 32 vCPUs (AMD EPYC).", "a crystal's HSE06 single point in VASP, after one in r²SCAN+rVV10 (12 atoms): 711 s on 32 vCPUs (AMD EPYC).", "a molecule's r²SCAN+rVV10 relaxation in VASP, and its single points in the other functionals (3 atoms): 457 s on 16 vCPUs (AMD EPYC)."]}